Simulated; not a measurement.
{"formula": "La2W3O12", "space_group": "C2/c", "property": "surface energy and band edges", "of": {"face": "(1 1 0)", "termination": "O, with O at 0.68 Å, O at 0.78 Å, LaO at 0.94 Å and W at 1.34 Å beneath it as cut"}, "method": {"name": "r²SCAN on a slab", "program": "dft"}, "notes": ["The cut isn't flat, but goes round some atoms.", "The cut breaks 12.2 La–O (2.51 to 2.59 Å) and 2.4 W–O (2.14 Å) bonds per nm², for the two new faces together.", "The slab is bare and stoichiometric. A learned potential (PET-OMat) chose its cut and starting positions, from which r²SCAN relaxed it.", "The values leave out spin–orbit coupling.", "The remaining notes are on the crystal's structure and ground state.", "In a wide-gap oxide of Ti, V, Nb, Ta, Mo or W, the gap in r²SCAN is typically 0 to 15% below the measured edge of absorption, by our tests."], "caution": "Some of these results are doubtful; see the notes after them.", "structure": {"cell": {"a": 7.902, "b": 11.846, "c": 11.717, "beta": 109.42}, "sites": [["La", "8f", 0.1816, 0.1264, 0.096], ["W", "4e", 0, 0.8819, 0.25], ["W", "8f", 0.1543, 0.3537, 0.5464], ["O", "8f", 0.0123, 0.0404, 0.8853], ["O", "8f", 0.0685, 0.3001, 0.9617], ["O", "8f", 0.1179, 0.2126, 0.4266], ["O", "8f", 0.1373, 0.4613, 0.4413], ["O", "8f", 0.1909, 0.2043, 0.7803], ["O", "8f", 0.219, 0.4223, 0.69]], "relaxed_in": "r²SCAN", "starting_structure": "a calculated one from the Materials Project", "slab": {"atoms": 68, "thickness_A": 12.6, "surface_cell": {"a": 7.12, "b": 11.72, "gamma": 100.6}}}, "values": {"surface_energy_J_per_m2": null, "ionisation_energy_eV": null, "electron_affinity_eV": null}, "ground_state": {"method": "r²SCAN", "program": "dft", "energy_above_hull_meV_per_atom": 0, "magnetic_order": "none"}, "notes_on_the_results": {"notes": ["More than 3.5 Å below the face, neighbouring atoms move 0.8 Å against each other as the slab relaxes, so it may no longer be a piece of this crystal. So its figures are unreliable, and none is given as a value."], "on_the_method": {"known_error": "None applies, since it gives no value."}}, "run_times": {"this_property": ["The learned potential PET-OMat, first guess at the structure, which DFT may not use (34 atoms): 9 s on 4 vCPUs (AMD EPYC).", "The learned potential PET-OMat, screening and relaxations of candidate slabs, 4 runs: from 4.3 min (at most 128 atoms, 1 face) to 23 min (at most 128 atoms, 12 faces) on 16 vCPUs, summing to 43 min.", "r²SCAN relaxation in a fixed cell, 6 runs (6 k-points, cell with vacuum): from 40 s (68 atoms, 7 steps) to 74 s (68 atoms, 12 steps) on 16 vCPUs (AMD EPYC), summing to 5.9 min.", "r²SCAN single point, 9 runs: from 11 s (34 atoms, 30 k-points) to 40 s (102 atoms, 6 k-points, cell with vacuum) on 16 vCPUs (AMD EPYC), summing to 3.3 min.", "r²SCAN single point, 2 runs (34 atoms, 24 k-points): 17 to 25 s each on 4 vCPUs (AMD EPYC).", "r²SCAN single point with band energies, 2 runs (102 atoms, 6 k-points, bands at 17 k-points, cell with vacuum): 86 to 96 s each on 16 vCPUs (AMD EPYC).", "r²SCAN single point with band energies (34 atoms, 12 k-points, bands at 1 k-point): 8 s on 4 vCPUs (AMD EPYC).", "HSE06 single point with band energies (34 atoms, 12 k-points, bands at 1 k-point): 33 s on 16 vCPUs (AMD EPYC).", "HSE06 single point (68 atoms, 4 k-points, cell with vacuum): 61 min on 16 vCPUs (AMD EPYC).", "HSE06 single point (68 atoms, 4 k-points, cell with vacuum): 58 min on 32 vCPUs (AMD EPYC).", "Together these used 62 vCPU-hours.", "These runs were for 4 cuts of its faces together."]}}